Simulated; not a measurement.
{"material": "amorphous SiO₂/largely crystalline HfO₂ with an oxide layer of 75% Sn and 25% Y", "family": "dipole layers between amorphous silica and largely crystalline hafnia", "design": {"dopant": "Sn", "codopant": "Y", "share": 25}, "added_cations_1e14_per_cm2": {"Sn": 5.44, "Y": 1.81}, "method": "Learned potentials made this structure. NEP89 quenched the two films, and PET-MAD relaxed them, and then, with every mass set to 25 u, melted the middle of the stack at 5000 K, held it at 3200 K for 4.5 ps, cooled it to 1400 K in 9 ps and then to 100 K, and relaxed it. r²SCAN at 500 eV (PAW, Γ point, dipole correction) then relaxed it for up to 12 steps, towards 0.12 eV/Å. Atoms tagged 0 stayed where the potentials put them, and those tagged 2 moved as one body. The undoped stacks' and crystalline oxides' values were calculated beforehand in the DFT code, with the same PAW files. A threshold shift is the vacuum step of a blank, which is the same stack with a layer of HfO₂, less this stack's.", "check_against_measurements": "This method missed its check: for six elements, differences between mean shifts were 0.32 V off, where 0.25 was allowed and predicting no change gives 0.44. That supports a large change's direction, and not its size. The other quantities are unchecked. No measured shift was compared for Sn. Measured with Y alone, in other stacks: −0.14 V for 0.1 nm of its oxide, and −0.22 V for 0.7 nm (Zheng et al., IEEE Transactions on Electron Devices, 2022).", "limits": "There is no silicon channel, gate metal or fixed charge, and the layer was put at the interface by hand. The potentials have no explicit long-range electrostatics. PET-MAD's energies favour large dipoles more than r²SCAN's do, so it probably exaggerates differences between layers. The slab's free faces can set its gap. The melt's height is fixed by an assumed volume for each oxide, which the added thickness mostly repeats.", "note": "This is one small glass. Its step scatters from glass to glass by 0.6 to 1.2 V, depending on the layer, so only the mean of many is a prediction. A state's shares are as the DFT code divides it among the atoms, and another division would give other shares.", "zero_of_the_shifts": "The blank only adds HfO₂ to HfO₂, which should shift nothing, yet its vacuum step lies 0.26 ± 0.05 V from that of the stack with no layer, for an unknown cause. So the zero of these shifts is unsure by about that much, and those from the blank were mostly more negative than the measured ones. This layer's mean shift is negative from the blank and positive from the stack with no layer, so the calculation doesn't show which way it moves a threshold.", "threshold_shift_of_all_cells_V": {"mean": -0.056, "standard_error": 0.067, "cells": 123, "mean_from_the_stack_with_no_layer": 0.187}, "r2SCAN": {"vacuum_step_hafnia_less_silica_eV": -0.022, "slab_gap_eV": 1.968, "highest_filled_state_shares": {"O": 0.94, "Si": 0.0, "Hf": 0.06, "Sn": 0.0, "Y": 0.0}, "lowest_empty_state_shares": {"O": 0.56, "Si": 0.02, "Hf": 0.02, "Sn": 0.39, "Y": 0.0}, "threshold_shift_V": -0.432, "largest_force_left_eV_per_angstrom": 0.065, "dopants": {"Sn": {"effective_coordination_number": 4.55, "oxygen_bond_angstrom": 2.017, "share_of_its_oxygens_on_Si": 0.17, "share_of_its_oxygens_on_Hf": 0.65}, "Y": {"effective_coordination_number": 5.91, "oxygen_bond_angstrom": 2.306, "share_of_its_oxygens_on_Si": 0.86, "share_of_its_oxygens_on_Hf": 0.21}}, "Si_O_Si_bridges": 42, "oxygens_on_one_Si": 12, "O_O_bonds": 0}, "structure_from_the_learned_potentials": {"cell_angstrom": [10.5, 10.5, 29.0], "elements": "O O Si Si Si O O O Si O O Si O O Si O Si O Si Si O O O O O Si O Si O O O O Si O Si Si O O Si O O O O Si O O O O O O Si O O Si O O O O O O Si O Si O Si Si O O O Si Si O O O O O O O Hf O O Hf O Hf O Hf Hf O Hf O Hf Hf O O Hf O O O Hf O O O O O O Hf O O Hf O O Hf O O Hf O Hf O Hf O Hf Hf Hf O Hf O Hf O O O Hf O O O O O O O O O Hf O O Hf Sn O O O O Sn Y O Sn Sn O O O O O Y O O O Sn O Sn O", "tags": "11100011100110011011101000011110000000100010011110101111001111101011100022111121112122111221121122212221122111211111211112212211121212112211111211111111111111111111111", "positions_angstrom": [[3.662, 0.6, 10.064], [9.985, 1.583, 9.189], [0.25, 5.35, 10.5], [5.177, 0.056, 6.751], [10.236, 8.836, 7.136], [8.065, 0.122, 8.45], [4.721, 3.128, 14.75], [1.203, 10.421, 10.279], [6.509, 2.694, 10.959], [1.141, 4.42, 7.53], [4.697, 5.555, 5.57], [1.297, 3.024, 11.698], [7.897, 2.827, 10.173], [2.021, 5.082, 5.165], [1.091, 3.98, 5.964], [3.6, 8.163, 14.393], [8.746, 9.396, 12.179], [6.965, 6.523, 6.713], [9.424, 0.053, 9.361], [4.851, 4.931, 9.368], [1.081, 6.246, 9.392], [5.476, 10.496, 8.314], [8.098, 6.736, 9.181], [4.266, 1.364, 6.351], [8.49, 2.088, 6.721], [3.159, 6.142, 5.696], [2.283, 10.496, 5.38], [5.157, 0.076, 9.889], [1.238, 4.667, 11.569], [1.88, 2.449, 10.291], [5.166, 6.459, 9.811], [9.384, 10.019, 6.34], [2.674, 8.983, 5.894], [4.204, 9.258, 6.471], [2.622, 1.268, 6.364], [8.585, 3.684, 6.377], [8.774, 4.814, 7.557], [2.877, 6.382, 7.283], [2.177, 0.986, 9.594], [6.706, 0.15, 6.144], [2.934, 7.616, 5.012], [1.292, 8.655, 6.725], [1.789, 7.517, 12.889], [8.154, 0.487, 6.872], [1.854, 2.555, 5.785], [9.038, 10.35, 10.893], [3.238, 4.738, 9.222], [3.517, 5.457, 13.637], [8.037, 10.172, 13.352], [9.471, 7.399, 6.944], [4.938, 8.338, 15.284], [7.084, 4.106, 5.786], [7.923, 8.168, 11.513], [9.491, 2.746, 10.2], [6.029, 1.177, 10.719], [5.39, 9.087, 10.493], [10.009, 3.853, 5.531], [5.543, 4.683, 7.934], [3.011, 8.002, 10.18], [9.806, 6.5, 11.12], [8.14, 6.709, 10.844], [6.817, 3.034, 12.545], [3.288, 7.008, 13.293], [2.164, 1.002, 7.923], [4.506, 7.728, 10.611], [2.068, 5.464, 8.346], [9.976, 4.202, 9.719], [5.402, 3.826, 10.478], [4.33, 6.588, 18.493], [8.352, 6.4, 7.576], [6.032, 5.204, 6.46], [10.206, 9.215, 8.717], [9.342, 3.212, 22.344], [1.836, 10.073, 21.725], [9.92, 1.783, 20.28], [9.48, 6.905, 18.895], [2.136, 2.601, 12.965], [7.857, 10.425, 17.342], [3.279, 8.473, 22.173], [4.512, 7.188, 12.17], [10.081, 4.872, 20.394], [8.121, 8.466, 18.333], [9.921, 8.556, 23.988], [5.868, 3.512, 21.132], [1.867, 1.478, 23.65], [3.048, 1.436, 21.987], [7.729, 10.028, 15.342], [5.76, 6.921, 14.868], [6.048, 2.889, 16.351], [4.096, 3.255, 22.14], [8.654, 1.294, 22.139], [0.628, 10.385, 19.926], [7.011, 6.494, 18.463], [6.778, 4.629, 22.884], [5.954, 10.365, 21.089], [1.859, 6.419, 18.061], [9.733, 6.906, 22.102], [7.18, 7.62, 23.915], [5.904, 6.493, 22.963], [1.956, 4.537, 15.847], [9.847, 10.048, 21.848], [1.472, 3.428, 21.85], [1.948, 8.524, 23.803], [7.714, 3.01, 17.867], [4.581, 1.114, 20.304], [0.594, 6.799, 23.563], [1.69, 6.688, 21.865], [7.454, 1.69, 15.232], [5.558, 7.18, 19.952], [2.035, 1.563, 20.171], [1.86, 4.904, 23.873], [2.918, 8.203, 18.084], [7.583, 4.338, 20.388], [7.032, 4.495, 14.866], [8.57, 1.309, 18.593], [10.012, 9.89, 15.355], [8.687, 5.116, 22.104], [2.434, 3.146, 18.172], [0.92, 3.272, 19.729], [0.143, 1.07, 18.023], [0.796, 6.556, 19.79], [2.991, 5.049, 22.164], [0.479, 3.261, 23.544], [4.484, 8.415, 16.822], [8.35, 8.416, 22.51], [9.863, 1.296, 23.832], [6.823, 6.112, 16.388], [10.424, 4.137, 18.049], [7.451, 0.907, 20.116], [7.347, 10.21, 22.508], [3.668, 1.568, 18.614], [9.883, 5.087, 23.884], [9.369, 9.697, 19.258], [5.364, 8.264, 21.726], [7.375, 6.858, 21.414], [1.182, 8.488, 19.525], [3.909, 6.64, 23.225], [4.275, 10.397, 22.411], [6.562, 8.947, 19.558], [1.661, 8.742, 16.221], [8.618, 4.949, 18.771], [6.685, 2.015, 22.119], [4.76, 3.456, 19.339], [0.655, 10.146, 23.438], [8.204, 3.07, 14.021], [9.998, 3.479, 14.64], [2.504, 10.351, 18.188], [2.3, 4.939, 20.081], [10.166, 2.57, 11.701], [2.765, 3.125, 14.751], [5.676, 5.172, 13.193], [8.625, 5.332, 16.718], [3.59, 4.798, 18.346], [0.545, 8.25, 14.515], [5.861, 9.596, 14.939], [10.215, 8.863, 12.69], [5.337, 4.716, 16.951], [3.658, 8.31, 20.077], [7.277, 5.665, 11.672], [1.066, 8.381, 10.824], [7.734, 8.065, 16.359], [2.247, 1.423, 15.62], [5.019, 1.52, 17.212], [0.012, 4.872, 16.056], [4.94, 5.578, 21.153], [1.097, 0.164, 16.524], [10.311, 6.538, 14.997]]}, "structure_after_r2SCAN": {"cell_angstrom": [10.5, 10.5, 29.0], "elements": "O O Si Si Si O O O Si O O Si O O Si O Si O Si Si O O O O O Si O Si O O O O Si O Si Si O O Si O O O O Si O O O O O O Si O O Si O O O O O O Si O Si O Si Si O O O Si Si O O O O O O O Hf O O Hf O Hf O Hf Hf O Hf O Hf Hf O O Hf O O O Hf O O O O O O Hf O O Hf O O Hf O O Hf O Hf O Hf O Hf Hf Hf O Hf O Hf O O O Hf O O O O O O O O O Hf O O Hf Sn O O O O Sn Y O Sn Sn O O O O O Y O O O Sn O Sn O", "tags": "11100011100110011011101000011110000000100010011110101111001111101011100022111121112122111221121122212221122111211111211112212211121212112211111211111111111111111111111", "positions_angstrom": [[3.648, 0.628, 10.067], [9.988, 1.624, 9.096], [0.223, 5.372, 10.486], [5.177, 0.056, 6.751], [10.236, 8.836, 7.136], [8.065, 0.122, 8.45], [4.765, 3.184, 14.5], [1.163, 10.47, 10.242], [6.52, 2.712, 10.88], [1.141, 4.42, 7.53], [4.697, 5.555, 5.57], [1.253, 3.028, 11.627], [7.867, 2.849, 10.021], [2.021, 5.082, 5.165], [1.091, 3.98, 5.964], [3.563, 8.136, 14.226], [8.744, 9.447, 12.083], [6.965, 6.523, 6.713], [9.456, 0.092, 9.324], [4.848, 4.963, 9.352], [1.072, 6.254, 9.376], [5.476, 10.496, 8.314], [8.101, 6.758, 9.155], [4.266, 1.364, 6.351], [8.49, 2.088, 6.721], [3.159, 6.142, 5.696], [2.283, 10.496, 5.38], [5.139, 0.09, 9.883], [1.198, 4.671, 11.548], [1.849, 2.491, 10.212], [5.171, 6.509, 9.701], [9.384, 10.019, 6.34], [2.674, 8.983, 5.894], [4.204, 9.258, 6.471], [2.622, 1.268, 6.364], [8.585, 3.684, 6.377], [8.774, 4.814, 7.557], [2.877, 6.382, 7.283], [2.17, 1.015, 9.579], [6.706, 0.15, 6.144], [2.934, 7.616, 5.012], [1.292, 8.655, 6.725], [1.751, 7.498, 12.735], [8.154, 0.487, 6.872], [1.854, 2.555, 5.785], [9.039, 10.438, 10.842], [3.235, 4.757, 9.234], [3.444, 5.404, 13.507], [8.03, 10.257, 13.218], [9.471, 7.399, 6.944], [4.918, 8.341, 15.09], [7.084, 4.106, 5.786], [7.922, 8.223, 11.417], [9.461, 2.771, 10.112], [6.024, 1.204, 10.665], [5.364, 9.108, 10.498], [10.009, 3.853, 5.531], [5.543, 4.683, 7.934], [3.005, 8.057, 10.032], [9.784, 6.519, 11.101], [8.13, 6.739, 10.812], [6.884, 3.039, 12.436], [3.23, 6.958, 13.161], [2.164, 1.002, 7.923], [4.478, 7.747, 10.519], [2.068, 5.464, 8.346], [9.954, 4.237, 9.685], [5.397, 3.867, 10.469], [4.3, 6.592, 18.235], [8.352, 6.4, 7.576], [6.032, 5.204, 6.46], [10.206, 9.215, 8.717], [9.337, 3.215, 22.092], [1.832, 10.076, 21.473], [9.92, 1.79, 20.046], [9.458, 6.938, 18.693], [2.112, 2.562, 12.857], [7.788, 10.449, 17.156], [3.274, 8.476, 21.921], [4.437, 7.112, 12.03], [10.065, 4.885, 20.164], [8.124, 8.497, 18.112], [9.916, 8.56, 23.736], [5.863, 3.506, 20.895], [1.862, 1.481, 23.398], [3.043, 1.44, 21.735], [7.69, 10.037, 15.181], [5.722, 6.917, 14.685], [6.073, 2.902, 16.174], [4.091, 3.258, 21.887], [8.649, 1.297, 21.887], [0.654, 10.398, 19.673], [6.996, 6.502, 18.227], [6.773, 4.632, 22.632], [5.949, 10.37, 20.854], [1.809, 6.454, 17.807], [9.728, 6.91, 21.85], [7.175, 7.623, 23.663], [5.899, 6.496, 22.711], [2.007, 4.568, 15.717], [9.842, 10.051, 21.596], [1.467, 3.432, 21.598], [1.943, 8.528, 23.551], [7.697, 3.033, 17.626], [4.588, 1.125, 20.052], [0.589, 6.802, 23.311], [1.686, 6.691, 21.613], [7.482, 1.719, 15.068], [5.547, 7.182, 19.704], [2.039, 1.58, 19.926], [1.855, 4.907, 23.621], [2.89, 8.209, 17.859], [7.57, 4.328, 20.134], [7.08, 4.512, 14.689], [8.578, 1.333, 18.366], [10.0, 9.917, 15.197], [8.682, 5.119, 21.852], [2.416, 3.146, 17.94], [0.91, 3.274, 19.499], [0.138, 1.147, 17.773], [0.777, 6.565, 19.567], [2.986, 5.052, 21.912], [0.474, 3.264, 23.292], [4.479, 8.471, 16.628], [8.345, 8.419, 22.258], [9.858, 1.299, 23.58], [6.838, 6.124, 16.168], [10.418, 4.159, 17.839], [7.463, 0.908, 19.878], [7.342, 10.213, 22.256], [3.667, 1.589, 18.377], [9.878, 5.09, 23.632], [9.396, 9.74, 18.968], [5.359, 8.267, 21.474], [7.369, 6.86, 21.16], [1.17, 8.487, 19.32], [3.904, 6.643, 22.973], [4.27, 10.4, 22.159], [6.575, 8.949, 19.335], [1.665, 8.791, 16.015], [8.606, 4.988, 18.557], [6.669, 2.007, 21.871], [4.734, 3.461, 19.082], [0.65, 10.149, 23.186], [8.275, 3.09, 13.886], [10.052, 3.512, 14.492], [2.454, 10.366, 17.984], [2.292, 4.955, 19.82], [10.119, 2.578, 11.62], [2.81, 3.183, 14.582], [5.625, 5.096, 13.081], [8.66, 5.376, 16.51], [3.566, 4.803, 18.078], [0.534, 8.283, 14.37], [5.842, 9.586, 14.702], [10.211, 8.902, 12.574], [5.335, 4.728, 16.72], [3.662, 8.331, 19.822], [7.252, 5.701, 11.616], [1.063, 8.401, 10.725], [7.743, 8.08, 16.128], [2.301, 1.466, 15.448], [4.99, 1.532, 16.948], [0.062, 4.915, 15.899], [4.937, 5.589, 20.897], [1.105, 0.222, 16.31], [10.362, 6.542, 14.798]]}, "run_times": ["melt and quench of 2 cells with the learned potential PET-MAD, 64 runs (167 atoms): 2,192 to 5,399 s each on 4 vCPUs (AMD EPYC, Intel Xeon).", "r²SCAN relaxation, 127 runs (167 atoms): 117 to 1,279 s each on 16 vCPUs (AMD EPYC, Intel Xeon).", "HSE06 single point, 4 runs (167 atoms): 496 to 995 s each on 16 vCPUs (AMD EPYC, Intel Xeon)."]}